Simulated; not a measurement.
{"formula": "Y3Pd5", "space_group": "P-62m", "property": "plasma frequency and Fermi velocity", "method": {"name": "r²SCAN", "program": "The DFT code and BoltzTraP2 26.3.1", "known_error": "In our tests on 28 metals, its plasma frequencies missed the measured ones by 13% in the median and were mostly too high, most of all in the magnets Fe and FeSn, at 1.7 and 2.6 times the measured."}, "notes": ["BoltzTraP2 interpolated the bands from 720 irreducible k-points. The sums over the Fermi surface are at 300 K, without spin–orbit coupling. The plasma frequency is Drude's, unscreened. All electrons are taken to have one mean free path λ, which isn't calculated. Correlations that make electrons heavier are left out."], "caution": "The crystal's structure or ground state is in some doubt; see the notes after the results.", "structure": {"cell": {"a": 7.006, "c": 3.792}, "sites": [["Y", "3f", 0.3622, 0, 0], ["Pd", "2d", "1/3", "2/3", 0.5], ["Pd", "3g", 0.7691, 0, 0.5]], "relaxed_in": "r²SCAN", "starting_structure": "a calculated one, made by putting other elements into a structure from the Materials Project or the Crystallography Open Database and relaxing it with the learned potential PET-OMat"}, "values": {"plasma_frequency_eV": 3.11, "rms_fermi_velocity_1e5_m_per_s": 3.92, "resistivity_times_mean_free_path_1e-16_ohm_m2": 22.4, "lowest_plasma_frequency_eV": 2.89, "highest_plasma_frequency_eV": 3.53, "resistivity_times_mean_free_path_along_best_axis_1e-16_ohm_m2": 18.6, "resistivity_times_mean_free_path_along_worst_axis_1e-16_ohm_m2": 24.9}, "ground_state": {"method": "r²SCAN", "program": "dft", "energy_above_hull_meV_per_atom": 25, "magnetic_order": "none"}, "notes_on_the_results": {"notes": ["The plasma frequency is 2.89 eV in the ab plane and 3.53 along c, with a root mean square of 3.11. On their own k-mesh, these sums have 0.49 states per eV and atom at the Fermi level.", "The resistivity times λ is 24.9 × 10⁻¹⁶ Ω m² in the ab plane and 18.6 along c, with a harmonic mean of 22.4.", "The remaining notes are on the crystal's structure and ground state.", "The crystal lies 25 meV per atom above another structure of this formula, one from Alexandria in space group Cmcm."]}, "run_times": {"this_property": ["r²SCAN single point with band energies, 2 runs (8 atoms, 396 k-points): 32 s (bands at 56 k-points) and 44 s (bands at 126 k-points) on 4 vCPUs (AMD EPYC).", "r²SCAN single point with band energies, 5 runs (8 atoms, 396 k-points): from 12 s (bands at 273 k-points) to 25 s (bands at 320 k-points) on 16 vCPUs (AMD EPYC), summing to 1.7 min.", "BoltzTraP2, band interpolation and Boltzmann transport, 4 runs (8 atoms, 4 bands): from 4 s (56 irreducible k-points) to 8 s (720 irreducible k-points) on 4 vCPUs (AMD EPYC), summing to 21 s.", "Together these used 34 vCPU-minutes."]}}